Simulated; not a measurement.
{"material": "amorphous C₅₈H₄₂ at 2.043 g/cm³", "family": "covalent amorphous films", "design": {"base": "C", "second": "H", "second_percent": 42, "third": null, "third_percent": 0, "fourth": null, "fourth_percent": 0, "packing": 83}, "nominal_atomic_percent": {"C": 58.0, "H": 42.0}, "method": "One cell of this glass, which learned potentials quenched from the melt and DFT then relaxed. One cell's values scatter about the glass's. Springs hindered gas molecules from forming while it was hot, and where there is Si they also hinder any O from bonding to C or H. The density is an input. So fast a quench leaves far more dangling bonds than a real film has, and the composition may really crystallise or unmix. VASP then calculated the cells in r²SCAN+rVV10 at one k-point, without spin. A cell counts as relaxed if no force is over 0.15 eV/Å. A learned potential proposes how the ions follow a strain or a field, and directions in which it slides are pinned. That can leave one cell's modulus a fifth too high. The moduli are Voigt's averages, an upper bound. Neighbours are counted within 0.4 Å of the sum of their covalent radii but not across four-membered rings, and their means are over the atoms other than hydrogen. The mean bond length averages each kind of bond's median, and leaves out bonds to hydrogen. The formation energy is from the elements' crystals and molecules, whose runs had their own cutoff and k-meshes, with no correction. The electrons' responses are plain r²SCAN's. The spectrum is of independent electrons on a finer mesh, with the empty bands raised by HSE06's shift. The index is at 633 nm, from ε∞ in a finite field, with that spectrum's dispersion. A defect's absorption can pull a cell's index below √ε∞.", "check_against_measurements": {"summary": "Against measurements on deposited films, at their measured densities, this method's mean error, and its root-mean-square error in a change, were: Young's modulus 15% high and 31% (9 cases, and 4 with no value); index 31% high and 76% (10 cases, and 7 with no value); dielectric constant κ 4% low and 23% (13 cases, and 1 with no value). Over amorphous materials of all sorts, they were 1% high and 2% for 50 bond lengths, and 1% high and 13% for 53 coordination numbers. The index did no better than predicting no change. No formation energy or thermal conductivity was compared.", "properties": {"Young's modulus": {"bar": "missed, with an error in a change of 31%, against a bar of 22% and 143% for predicting no change", "least_change_taken_as_resolved": "37%"}, "dielectric constant κ": {"bar": "missed, with an error in a change of 23%, against a bar of 15% and 40% for predicting no change", "least_change_taken_as_resolved": "27%"}, "mean bond length": {"bar": "missed, with an error in a change of 2.7% among films, against a bar of 2% and 22% for predicting no change", "least_change_taken_as_resolved": "4%"}, "mean coordination number": {"bar": "missed, with an error in a change of 13% (15% among films), against a bar of 10% and 69% for predicting no change", "least_change_taken_as_resolved": "17%"}}, "failed": {"refractive index": "an error in a change of 76%, against a bar of 3.5% and 18% for predicting no change"}}, "atoms_in_the_cell": {"C": 83, "H": 60}, "density_g_per_cm3": 2.043, "youngs_modulus_gpa": 218.01, "mean_coordination": 3.566, "mean_bond_length_angstrom": 1.504, "formation_energy_ev_per_atom": 0.186, "pressure_gpa": 6.638, "bulk_modulus_gpa": 140.179, "shear_modulus_gpa": 87.851, "hse06_gap_between_levels_at_gamma_ev": 0.235, "failures": ["It gave no response to a field. Its gap in r²SCAN is under 0.25 eV, which is too narrow for a finite field."], "structure_from_the_learned_potential": {"cubic_cell_side_angstrom": 9.508, "positions_angstrom": {"C": [[9.228, 8.571, 9.023], [7.9, 1.532, 5.056], [5.099, 1.584, 3.546], [4.756, 4.85, 3.338], [9.233, 3.796, 3.026], [6.571, 1.441, 7.079], [6.506, 1.163, 5.57], [6.365, 5.956, 0.071], [1.381, 8.532, 2.841], [1.761, 7.497, 5.311], [2.919, 8.066, 8.557], [5.833, 2.349, 0.949], [1.326, 1.505, 3.467], [8.783, 7.476, 6.397], [0.962, 5.141, 4.92], [2.98, 9.381, 9.287], [4.176, 8.818, 6.494], [2.197, 7.318, 1.103], [0.143, 6.334, 1.108], [6.09, 5.814, 1.503], [4.599, 4.443, 8.863], [9.419, 7.931, 0.909], [4.74, 5.212, 1.838], [1.594, 8.994, 5.093], [1.606, 0.263, 0.464], [7.776, 4.262, 3.146], [4.665, 8.632, 5.009], [0.169, 3.013, 1.938], [9.194, 3.033, 0.546], [0.871, 0.856, 7.722], [7.455, 5.185, 1.955], [1.252, 6.528, 4.439], [6.145, 0.752, 2.852], [5.135, 5.951, 4.422], [1.269, 8.569, 1.373], [3.537, 3.522, 5.059], [5.918, 0.5, 8.071], [8.772, 1.662, 9.484], [0.658, 3.855, 4.122], [6.634, 6.096, 4.534], [8.054, 8.661, 3.134], [0.384, 3.839, 6.958], [7.466, 4.844, 4.53], [6.177, 9.116, 5.052], [1.137, 2.022, 2.161], [6.731, 9.236, 3.568], [1.526, 0.081, 3.733], [2.438, 2.545, 5.384], [6.569, 8.492, 6.37], [4.529, 7.345, 4.123], [4.579, 5.562, 5.81], [4.135, 4.165, 0.777], [8.183, 7.786, 1.861], [3.124, 7.989, 7.192], [4.356, 4.12, 6.252], [6.56, 1.377, 1.562], [1.011, 5.021, 6.317], [3.521, 1.666, 1.123], [4.423, 2.683, 1.034], [6.927, 9.451, 9.098], [7.652, 0.839, 0.68], [0.414, 5.446, 9.468], [3.902, 0.226, 0.96], [0.365, 0.507, 9.084], [1.289, 7.132, 3.168], [7.92, 8.647, 8.374], [5.717, 5.223, 8.631], [1.593, 5.974, 7.166], [2.222, 7.048, 9.199], [1.998, 1.648, 1.015], [4.826, 3.005, 5.446], [5.46, 8.734, 7.309], [3.883, 3.841, 7.71], [1.436, 6.361, 1.942], [8.472, 6.289, 2.064], [1.428, 6.024, 8.604], [8.7, 4.124, 7.851], [7.749, 8.25, 7.048], [3.454, 4.26, 3.751], [1.341, 2.632, 4.395], [5.46, 1.962, 4.944], [9.227, 4.164, 9.246], [2.248, 7.1, 6.55]], "H": [[7.968, 1.714, 3.993], [3.044, 4.287, 0.8], [3.882, 0.371, 6.535], [8.89, 6.199, 3.061], [8.398, 1.917, 8.51], [8.491, 8.113, 3.954], [8.197, 2.445, 5.554], [8.715, 0.014, 3.015], [4.939, 0.034, 0.776], [7.922, 3.386, 7.713], [6.22, 2.46, 7.236], [2.843, 4.162, 7.796], [7.21, 3.339, 3.001], [5.526, 4.098, 3.457], [6.996, 4.088, 5.159], [3.569, 5.946, 5.832], [2.739, 5.065, 3.791], [8.402, 5.096, 5.015], [8.223, 0.172, 1.288], [3.077, 3.555, 3.009], [7.223, 6.535, 9.259], [3.468, 7.217, 3.942], [0.115, 3.113, 6.21], [5.082, 0.984, 8.561], [0.088, 1.113, 7.018], [6.066, 6.797, 1.974], [8.619, 0.758, 5.318], [7.713, 4.562, 1.11], [7.63, 1.441, 7.288], [6.101, 5.268, 7.629], [8.715, 7.508, 5.327], [5.104, 6.169, 6.537], [3.625, 9.194, 1.866], [6.346, 2.866, 0.143], [0.402, 8.027, 8.383], [5.015, 2.511, 3.012], [4.087, 1.177, 3.479], [8.663, 6.438, 6.683], [6.985, 6.776, 3.773], [4.049, 6.043, 1.717], [3.197, 0.63, 8.534], [1.432, 0.018, 7.345], [4.938, 7.685, 3.169], [8.251, 5.082, 7.616], [4.07, 9.314, 4.421], [5.409, 7.919, 8.036], [2.867, 1.553, 5.324], [2.149, 2.668, 6.413], [3.846, 2.751, 7.841], [7.295, 7.922, 1.264], [1.816, 5.355, 2.08], [1.563, 1.688, 7.785], [0.621, 9.214, 5.545], [6.806, 6.61, 5.478], [2.28, 0.009, 5.731], [1.114, 3.368, 7.608], [6.311, 8.768, 0.193], [0.247, 7.775, 6.708], [3.187, 7.528, 1.491], [1.738, 2.365, 0.227]]}}, "structure_relaxed_by_dft": {"cubic_cell_side_angstrom": 9.508, "positions_angstrom": {"C": [[9.236, 8.565, 9.041], [7.917, 1.546, 5.074], [5.083, 1.597, 3.539], [4.746, 4.861, 3.335], [9.231, 3.788, 3.028], [6.577, 1.454, 7.087], [6.519, 1.185, 5.573], [6.386, 5.962, 0.062], [1.422, 8.538, 2.842], [1.751, 7.487, 5.312], [2.936, 8.056, 8.549], [5.84, 2.381, 0.939], [1.351, 1.509, 3.454], [8.748, 7.423, 6.402], [0.95, 5.142, 4.912], [2.99, 9.375, 9.272], [4.173, 8.846, 6.487], [2.218, 7.322, 1.092], [0.155, 6.338, 1.121], [6.104, 5.824, 1.511], [4.567, 4.491, 8.862], [9.434, 7.919, 0.924], [4.736, 5.232, 1.833], [1.575, 8.987, 5.096], [1.625, 0.258, 0.454], [7.762, 4.252, 3.154], [4.659, 8.642, 4.999], [0.193, 3.016, 1.95], [9.203, 3.021, 0.553], [0.866, 0.863, 7.725], [7.448, 5.191, 1.971], [1.221, 6.518, 4.442], [6.128, 0.768, 2.842], [5.136, 5.954, 4.414], [1.3, 8.565, 1.371], [3.534, 3.526, 5.06], [5.914, 0.503, 8.08], [8.766, 1.653, 9.495], [0.66, 3.859, 4.119], [6.637, 6.091, 4.55], [8.065, 8.687, 3.152], [0.377, 3.842, 6.951], [7.45, 4.82, 4.549], [6.168, 9.125, 5.044], [1.18, 2.031, 2.157], [6.726, 9.263, 3.573], [1.561, 0.074, 3.73], [2.446, 2.523, 5.369], [6.568, 8.518, 6.364], [4.533, 7.348, 4.106], [4.562, 5.571, 5.799], [4.126, 4.187, 0.783], [8.2, 7.783, 1.897], [3.125, 8.003, 7.183], [4.327, 4.124, 6.253], [6.553, 1.393, 1.561], [0.999, 5.022, 6.309], [3.537, 1.675, 1.106], [4.434, 2.705, 1.021], [6.917, 9.45, 9.114], [7.64, 0.836, 0.686], [0.405, 5.452, 9.472], [3.916, 0.235, 0.944], [0.361, 0.501, 9.085], [1.333, 7.121, 3.169], [7.918, 8.625, 8.383], [5.693, 5.264, 8.622], [1.6, 5.963, 7.16], [2.237, 7.026, 9.186], [2.014, 1.644, 0.994], [4.837, 3.016, 5.443], [5.457, 8.746, 7.307], [3.857, 3.852, 7.707], [1.484, 6.358, 1.945], [8.49, 6.286, 2.103], [1.421, 6.015, 8.6], [8.7, 4.117, 7.865], [7.756, 8.253, 7.059], [3.441, 4.268, 3.75], [1.336, 2.632, 4.381], [5.47, 1.972, 4.937], [9.236, 4.144, 9.259], [2.258, 7.092, 6.543]], "H": [[7.999, 1.722, 4.009], [3.031, 4.293, 0.823], [3.882, 0.402, 6.521], [8.901, 6.184, 3.102], [8.393, 1.915, 8.522], [8.495, 8.15, 3.987], [8.203, 2.467, 5.571], [8.725, 0.041, 3.023], [4.956, 0.049, 0.755], [7.925, 3.373, 7.718], [6.233, 2.48, 7.247], [2.809, 4.167, 7.788], [7.198, 3.325, 3.006], [5.511, 4.099, 3.458], [6.942, 4.066, 5.152], [3.549, 5.939, 5.791], [2.718, 5.069, 3.781], [8.379, 5.039, 5.065], [8.192, 0.152, 1.291], [3.087, 3.558, 3.0], [7.32, 6.431, 9.276], [3.476, 7.217, 3.9], [0.109, 3.12, 6.194], [5.073, 0.998, 8.559], [0.086, 1.138, 7.021], [6.05, 6.818, 1.97], [8.631, 0.77, 5.356], [7.725, 4.574, 1.128], [7.634, 1.434, 7.301], [6.088, 5.282, 7.616], [8.698, 7.487, 5.328], [5.075, 6.189, 6.532], [3.663, 9.197, 1.856], [6.379, 2.916, 0.154], [0.406, 8.013, 8.403], [5.002, 2.527, 3.006], [4.065, 1.199, 3.469], [8.568, 6.381, 6.649], [7.012, 6.772, 3.795], [4.053, 6.071, 1.718], [3.207, 0.618, 8.507], [1.419, 0.025, 7.333], [4.958, 7.69, 3.155], [8.229, 5.074, 7.649], [4.063, 9.323, 4.406], [5.392, 7.91, 8.022], [2.885, 1.534, 5.29], [2.138, 2.639, 6.396], [3.833, 2.757, 7.852], [7.312, 7.899, 1.29], [1.87, 5.352, 2.063], [1.56, 1.694, 7.804], [0.58, 9.182, 5.522], [6.794, 6.598, 5.501], [2.237, 0.005, 5.76], [1.117, 3.371, 7.59], [6.318, 8.746, 0.198], [0.224, 7.659, 6.736], [3.22, 7.528, 1.463], [1.752, 2.361, 0.203]]}}, "run_times": ["melt and quenches on learned NEPs in LAMMPS, and an anneal on PET-MAD-S 1.6, 6 runs (142 to 143 atoms): 7,192 to 7,964 s each on 4 vCPUs (AMD EPYC, Intel Xeon).", "r²SCAN+rVV10 relaxation in VASP, 5 runs (143 atoms): 437 to 771 s each on 16 vCPUs (AMD EPYC, Intel Xeon).", "r²SCAN response to a field in VASP, with no result, 2 runs: 51 to 62 s each on 16 vCPUs (AMD EPYC).", "r²SCAN+rVV10 elastic constants in VASP, 5 runs (143 atoms): 839 to 1,818 s each on 16 vCPUs (AMD EPYC).", "HSE06 levels in VASP, 4 runs (143 atoms): 103 to 662 s each on 16 vCPUs (AMD EPYC, Intel Xeon).", "r²SCAN optical spectrum in VASP, 4 runs (143 atoms): 347 to 457 s each on 16 vCPUs (AMD EPYC).", "r²SCAN response to a field in VASP, 2 runs (143 atoms): 1,945 to 2,105 s each on 16 vCPUs (AMD EPYC).", "r²SCAN+rVV10 force constants in VASP, 2 runs (143 atoms): 652 to 724 s each on 16 vCPUs (AMD EPYC, Intel Xeon)."]}